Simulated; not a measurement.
{"formula": "Ba3Sc2WO9", "space_group": "P-3m1", "property": "band gap under pressure", "method": {"name": "r²SCAN, from cells of slightly less and more volume with the shape and atoms relaxed, at 0 K", "program": "dft", "known_error": "In our tests of r²SCAN on nine mostly stiff crystals without moments, the gap's dE/d ln V was on average 1.0 eV from the measured one and its dE/dP 7 meV per GPa, though a soft crystal's error per GPa can be many times that."}, "notes": ["The slopes leave out spin–orbit coupling, which can change them.", "The remaining notes are on the crystal's structure and ground state.", "The gap in r²SCAN is typically 20 to 30% too narrow, by our tests."], "structure": {"cell": {"a": 5.823, "c": 7.149}, "sites": [["Ba", "1a", 0, 0, 0], ["Ba", "2d", "1/3", "2/3", 0.3243], ["Sc", "2d", "1/3", "2/3", 0.8431], ["W", "1b", 0, 0, 0.5], ["O", "3e", 0.5, 0, 0], ["O", "6i", 0.157, 0.843, 0.6546]], "relaxed_in": "r²SCAN", "starting_structure": "a calculated one, made by putting other elements into a structure from the Materials Project or the Crystallography Open Database and relaxing it with the learned potential PET-OMat"}, "values": {"gap_slope_with_pressure_meV_per_GPa": -7.6, "gap_slope_with_log_volume_eV": 1.09, "least_direct_gap_slope_with_log_volume_eV": 1.33, "hydrostatic_bulk_modulus_GPa": 143}, "ground_state": {"method": "r²SCAN", "program": "dft", "energy_above_hull_meV_per_atom": 0, "band_gap_eV": 2.9, "band_gap_with_spin_orbit_eV": 2.83, "magnetic_order": "none"}, "notes_on_the_results": {"notes": ["With 2% less and more volume (steps of 0.02 in ln V), and the shape and atoms relaxed, the pressure changes by +3.01 and −2.71 GPa, which is a bulk modulus of 143 GPa. Each 1% of volume changes a by 0.33% and c by 0.33%.", "The r²SCAN gap changes by −19 meV when squeezed and by +24 meV when stretched, so dE/d ln V is 1.09 eV and dE/dP is −7.6 meV per GPa.", "The least direct gap changes by −23 meV when squeezed and by +30 meV when stretched, so its dE/d ln V is 1.33 eV and its dE/dP is −9.3 meV per GPa."]}, "run_times": {"this_property": ["r²SCAN relaxation in a fixed cell, 5 runs (15 atoms, 243 k-points): from 10 s (3 steps) to 18 s (5 steps) on 16 vCPUs (AMD EPYC), summing to 64 s.", "r²SCAN single point with band energies, 3 runs (15 atoms, 4×4×4 k-mesh, bands at 36 k-points): 11 to 12 s each on 4 vCPUs (AMD EPYC), summing to 35 s.", "Together these used 19 vCPU-minutes."]}}